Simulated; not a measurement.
{"formula": "TlErCr2O8", "space_group": "P-3m1", "property": "relaxed structure and formation energy", "method": {"name": "r²SCAN", "program": "our DFT code", "known_error": "On compounds of trivalent lanthanides with 4f in the core in our tests, it missed measured volumes by 1.5% and five formation enthalpies by 0.1 eV per atom on average. Its competing phases and elements may have used any of our builds. Put on one zero, their energies agreed within 0.13 meV per atom in nine of ten, but about one magnetic run in fifty ended in another state."}, "notes": ["A learned potential took the relaxation's first steps, and DFT finished it. No distortion of lower symmetry was looked for, except any that an order of spins or orbitals brings, so the crystal may be unstable against one.", "The values with spin–orbit coupling rest on a further run, with no atom moved. All the others leave it out. In our tests on six compounds, our DFT code and VASP differed by 0.01 eV per atom on average in the coupling's effect on the formation energy.", "The hull is built from a list of measured and predicted phases of these elements, in the same method. Most of those were relaxed by a learned potential and then loosely by DFT, which in a few left the potential's cell as it was.", "A label such as O1 counts that element's sites, in the structure's order.", "Our list of phases has no other structure of this formula, so none was compared.", "Er is calculated as trivalent, with its 4f electrons held in the core, so their moment and levels are left out. Its PAW file is pslibrary's, regenerated with an added f projector that was set by agreement with VASP.", "Holding 4f in the core leaves false steps in formation energy from one lanthanide to the next. In our tests against measurement, and relative to La₂O₃, the sesquioxides in plain r²SCAN are bound too weakly by 0.4 eV for each Pr, 0.25 for Nd and 0.1 for Sm, and too strongly by up to 0.1 for Tb to Er and 0.2 for Tm. Gd's and Lu's, with 4f in the valence, are 0.15 and 0.2 too weak on that scale. The steps are smaller in alloys. The energy above the hull mostly cancels these steps. A frozen 4f shell overstates the lanthanides' contraction. In our r²SCAN tests against measured cells, insulators' volumes were typically 2% too large with Pr or Nd and 1 to 2% too small with Dy to Tm, against 0.5% too large with Y, La or Lu.", "The gap in r²SCAN is usually too narrow, but the 4f levels that are left out, above all Pr's and Tb's, can really lie inside a wide gap, and make the real one narrower still.", "Its values with spin–orbit coupling are our DFT code's without it, plus the changes that VASP finds in r²SCAN, since our DFT code can't add it with our PAW files that hold 4f electrons in the core."], "structure": {"cell": {"a": 5.701, "c": 7.558}, "sites": [["Tl", "1a", 0, 0, 0], ["Er", "1b", 0, 0, 0.5], ["Cr", "2d", "1/3", "2/3", 0.2467], ["O", "2d", "1/3", "2/3", 0.0358], ["O", "6i", 0.175, 0.825, 0.3182]], "relaxed_in": "r²SCAN", "before_relaxation": {"source": "a calculated one from the Alexandria database", "space_group": "P-3m1", "cell": {"a": 5.778, "c": 7.8}, "sites": [["Tl", "1a", 0, 0, 0], ["Er", "1b", 0, 0, 0.5], ["Cr", "2d", "1/3", "2/3", 0.2534], ["O", "2d", "1/3", "2/3", 0.0454], ["O", "6i", 0.1746, 0.8254, 0.3234]]}}, "values": {"formation_energy_eV_per_atom": -2.233, "energy_above_hull_meV_per_atom": 0, "band_gap_eV": 2.9, "gap_is_direct": true, "least_direct_gap_eV": 2.9, "density_g_per_cm3": 4.71, "volume_Å3_per_atom": 17.73, "magnetic_order_without_4f_moments": "none", "formation_energy_with_spin_orbit_eV_per_atom": -2.216, "band_gap_with_spin_orbit_eV": 2.89, "least_direct_gap_with_spin_orbit_eV": 2.89, "dimensions_of_bonding": 3, "is_polar": false, "nearest_neighbours_Å": {"Cr–O": 1.59, "Er–O": 2.21, "Tl–O": 2.96}, "neighbours": {"Tl": "12 O (6 at 2.96 and 6 at 3.30 Å)", "Er": "6 O at 2.21 Å [ErO₆ octahedron, angles 85 to 95°]", "Cr": "4 O (1 at 1.59 and 3 at 1.65 Å) [CrO₄ tetrahedron]", "O1": "1 Cr at 1.59 Å and 3 Tl at 3.30 Å", "O2": "1 Cr at 1.65 Å, 1 Er at 2.21 Å and 1 Tl at 2.96 Å"}, "shortest_distances_of_other_pairs_Å": {"Tl–Er": 3.78, "Tl–Cr": 3.78, "Er–Cr": 3.81}, "lowest_mixture_of_other_formulas": [{"formula": "Er2Cr3O12", "space_group": "Fddd", "share_of_atoms": 0.708, "formation_energy_eV_per_atom": -2.495, "structure_is_by_analogy": true}, {"formula": "Tl2CrO4", "space_group": "C2/m", "share_of_atoms": 0.292, "formation_energy_eV_per_atom": -1.543, "structure_is_from": "the Materials Project"}], "energy_above_that_mixture_meV_per_atom": -15}, "notes_on_the_results": {"notes": ["Through its 12 O, Tl shares faces with 2 Er, and edges with 6 Tl and 6 Cr. Through its 6 O, Er shares faces with 2 Tl, and corners with 6 Cr. Through its 4 O, Cr shares edges with 3 Tl, and corners with 3 Er.", "The formation energy is relative to hcp Tl, hcp Er (taken without spin, though weak 5d moments would lower that metal by about 20 meV per atom in r²SCAN with 4f frozen), antiferromagnetic bcc Cr and O₂ molecules.", "The relaxed crystal is itself among the listed phases, one from Alexandria.", "No moments survive from a start with parallel spins.", "The band gap is direct, at A. The valence bands are as high at Γ, to within 0.01 eV.", "In VASP's r²SCAN, the gap with spin–orbit coupling is 2.88 eV, against 2.89 eV without it."]}, "run_times": {"relaxation_and_ground_state": ["The learned potential PET-OMat, first guess at the structure, which DFT may not use (12 atoms): 8 s on 4 vCPUs (Intel Xeon).", "Our DFT code, r²SCAN single point, 2 runs (12 atoms): 11 s (48 k-points, spin-polarised) and 14 s (240 k-points) on 4 vCPUs (Intel Xeon).", "Our DFT code, r²SCAN relaxation (12 atoms, 48 k-points, 7 steps): 16 s on 4 vCPUs (Intel Xeon).", "Our DFT code, r²SCAN single point with band energies, 3 runs (12 atoms, 48 k-points): from 11 s (bands at 12 k-points) to 17 s (bands at 39 k-points) on 4 vCPUs (Intel Xeon), summing to 39 s."]}}